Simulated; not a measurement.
{"formula": "AuGaCr4S8", "space_group": "F-43m", "property": "magnetic ordering temperature, exchange couplings and magnons", "method": {"name": "r²SCAN fit to collinear orders' energies, with a classical Monte Carlo", "program": "The DFT code and UppASD 6.0.2", "known_error": "On insulators in our tests, it came within a quarter of the measured ordering temperature for 8 of 17, and was mostly too high."}, "notes": ["The couplings are from the energies of collinear orders, with the relaxed crystal held. 11 runs were made, in cells of up to 28 atoms. The k-meshes have 25 to 64 points. The order's distortion, which is averaged out of the structure, is left out of these runs too. It lowers the calculated order, so the model can understate that order's stability and its ordering temperature.", "The Curie–Weiss temperature is much rougher than an ordering temperature, and can have the wrong sign where couplings compete.", "A coupling's neighbours are the number of such pairs that an atom of its first site has, on average.", "With the same couplings, quantum spins S would have mean-field and Curie–Weiss temperatures (S + 1)/S times as large as these classical ones.", "For Cr, Mn, Fe and Ni, r²SCAN's couplings are about 1.2 to 2.2 times too strong (judging by Alaei et al., arXiv:2504.15764). Classical spins order too low, which partly hides that in the temperature.", "The values leave out spin–orbit coupling.", "The remaining notes are on the crystal's structure and ground state.", "r²SCAN can choose the wrong magnetic order, or give one to a crystal that really has none."], "caution": "Some of these results are doubtful; see the notes after them.", "values": {"neel_temperature_K": null, "mean_field_temperature_K": 242, "curie_weiss_temperature_K": 203, "model_keeps_the_order": true, "magnon_bandwidth_meV": 59, "fastest_magnon_speed_km_per_s": 2.5, "mean_spins_with_what_they_induce_μB": {"Cr": 3.0}, "chief_couplings": [{"pair": "Cr–Cr", "distance_Å": 3.48, "neighbours": 3, "spins": "parallel", "J_meV": 20.0}, {"pair": "Cr–Cr", "distance_Å": 3.64, "neighbours": 3, "spins": "67% opposed", "J_meV": 1.4}, {"pair": "Cr–Cr", "distance_Å": 7.12, "neighbours": 12, "spins": "67% opposed", "J_meV": -1.0}]}, "structure": {"cell": {"a": 10.072}, "sites": [["Au", "4a", 0, 0, 0], ["Ga", "4c", 0.25, 0.25, 0.25], ["Cr", "16e", 0.6279, 0.6279, 0.6279], ["S", "16e", 0.3829, 0.3829, 0.3829], ["S", "16e", 0.8615, 0.8615, 0.8615]], "relaxed_in": "r²SCAN", "starting_structure": "a guess, made by putting other elements into another crystal's structure, and relaxing or resizing it with learned potentials"}, "ground_state": {"method": "r²SCAN", "program": "dft", "energy_above_hull_meV_per_atom": 7, "magnetic_order": "antiferromagnetic"}, "notes_on_the_results": {"notes": ["They are fitted to E = −Σ J e·e over pairs of unit vectors, so a positive J favours parallel spins. There are 5 couplings, out to 7.1 Å, which take in those of longer bonds. Of the couplings, 1 is too small to tell from none, and taken as none. The fit misses the energies by 0.57 meV per spin, where those energies span 48 meV per spin. So large a misfit could hide weak couplings that matter, so the results are rough.", "All of one atom's couplings add up to: Cr +62.5 meV. In such a sum each counts as positive where it favours this order. In the model, parallel spins lie 5.0 meV per spin above this order, with the structure held.", "In the model this order is stable against every small turn, so no spiral, canting or other order lies lower.", "In a classical Monte Carlo (UppASD) it orders at 14 K, against 242 K in mean field. In two directions or three the order has next to no stiffness against a slow twist, since its couplings are weak there, or cancel. The Monte Carlo's figure then rests on what little holds the order together, and on the shape of the sample that was simulated, so it isn't given as a value. Whether and where the real crystal orders would also depend on quantum fluctuations and on the anisotropy, which is left out.", "The magnons are from linear spin-wave theory without anisotropy. The long waves' speed in the slowest direction couldn't be settled.", "The remaining notes are on the crystal's structure and ground state.", "In its magnetic order, a distortion strains the crystal by up to 0.3%, which is averaged out in the structure that is given.", "Without a U, the gap in r²SCAN of a compound with moments on an open d shell can be several times too narrow."]}, "run_times": {"this_property": ["r²SCAN single point, 8 runs (spin-polarised): from 15 s (14 atoms, 4×4×4 k-mesh) to 55 s (28 atoms, 36 k-points) on 4 vCPUs (AMD EPYC), summing to 4.5 min.", "r²SCAN single point, 3 runs (28 atoms, spin-polarised): from 18 s to 22 s (both of those: 25 k-points) on 16 vCPUs (AMD EPYC), summing to 60 s.", "UppASD, classical Heisenberg Monte Carlo temperature scan with the model's ground state and spin waves (8 spins and 72 couplings per cell, supercells of some thousands of spins): 21 s on 16 vCPUs (Intel Xeon).", "Together these used 39 vCPU-minutes."]}}